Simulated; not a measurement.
{"material": "amorphous B₃₂Ge₂₃Zr₂₃Si₂₂ oxide", "family": "silicate glasses and oxynitrides", "design": {"base": "B", "second": "Si", "second_percent": 22, "third": "Ge", "third_percent": 23, "fourth": "Zr", "fourth_percent": 23, "nitrogen": 0}, "nominal_atomic_percent": {"B": 11.27, "Ge": 8.1, "O": 64.79, "Si": 7.75, "Zr": 8.1}, "method": "One cell of this glass, which learned potentials quenched from the melt and DFT then relaxed. One cell's values scatter about the glass's. Springs kept the hot anions from pairing. So fast a quench leaves more disorder than a real glass has, and the composition may really crystallise or unmix. VASP then calculated the cells in r²SCAN+rVV10 at one k-point, without spin. A cell counts as relaxed if no force is over 0.15 eV/Å. A learned potential proposes how the ions follow a strain or a field, and directions in which it slides are pinned. That can leave one cell's modulus a fifth too high. The moduli are Voigt's averages, an upper bound. Neighbours are counted within 1.32 times the cation's usual distance to its three nearest anions, and their means are over the cations. The mean bond length averages each kind of bond's median. The formation energy is from the elements' crystals and molecules, whose runs had their own cutoff and k-meshes, with no correction. The electrons' responses are plain r²SCAN's. The spectrum is of independent electrons on a finer mesh, with the empty bands raised by HSE06's shift. Tauc's line is fitted where α is 30,000 to 200,000 per cm, and no gap is given where it ends well below the cells' lowest transitions. The index is at 633 nm, from ε∞ in a finite field, with that spectrum's dispersion.", "check_against_measurements": {"summary": "Against measurements on dense films and bulk glasses of oxides and oxynitrides, this method's mean error, and its root-mean-square error in a change, were: density 1% low and 5% (45 cases); Young's modulus 18% low and 21% (29 cases); index 1% high and 3% (34 cases); dielectric constant κ 3% low and 37% (76 cases); Tauc gap 13% low and 23% (31 cases, and 1 with no value). Over amorphous materials of all sorts, they were 1% high and 2% for 50 bond lengths, and 1% high and 13% for 53 coordination numbers. No formation energy or thermal conductivity was compared.", "properties": {"density": {"bar": "met", "least_change_taken_as_resolved": "12%"}, "Young's modulus": {"bar": "missed, with an error in a change of 21% (23% among films), against a bar of 11% and 64% for predicting no change", "least_change_taken_as_resolved": "26%"}, "refractive index": {"bar": "missed, with an error in a change of 4.1% among films, against a bar of 3.5% and 19% for predicting no change", "least_change_taken_as_resolved": "7%"}, "dielectric constant κ": {"bar": "missed, with an error in a change of 37% (45% among films), against a bar of 15% and 90% for predicting no change", "least_change_taken_as_resolved": "57%"}, "Tauc gap": {"bar": "missed, with an error in a change of 23%, against a bar of 9% and 39% for predicting no change", "least_change_taken_as_resolved": "26%"}, "mean bond length": {"bar": "missed, with an error in a change of 2.7% among films, against a bar of 2% and 22% for predicting no change", "least_change_taken_as_resolved": "4%"}, "mean coordination number": {"bar": "missed, with an error in a change of 13% (15% among films), against a bar of 10% and 69% for predicting no change", "least_change_taken_as_resolved": "17%"}}}, "atoms_in_the_cell": {"B": 12, "Ge": 8, "O": 64, "Si": 7, "Zr": 8}, "density_g_per_cm3": 3.363, "youngs_modulus_gpa": 45.099, "mean_coordination": 4.0, "mean_bond_length_angstrom": 1.711, "formation_energy_ev_per_atom": -2.664, "bulk_modulus_gpa": 33.166, "shear_modulus_gpa": 17.708, "failures": [], "structure_from_the_learned_potential": {"cubic_cell_side_angstrom": 10.975, "positions_angstrom": {"B": [[2.8, 0.803, 1.545], [10.677, 3.916, 1.185], [0.281, 3.302, 3.701], [9.628, 5.981, 2.035], [1.491, 10.07, 7.006], [6.732, 3.72, 3.267], [7.842, 8.905, 7.733], [7.131, 4.309, 10.213], [3.899, 10.211, 6.174], [5.719, 2.137, 10.273], [6.025, 6.394, 0.002], [7.876, 7.572, 2.547]], "Ge": [[1.632, 2.63, 10.655], [8.769, 0.157, 10.719], [3.389, 7.866, 5.023], [4.411, 6.158, 7.275], [5.815, 8.449, 9.174], [8.139, 1.561, 2.461], [6.626, 3.914, 6.035], [6.775, 9.722, 3.003]], "O": [[6.928, 9.634, 8.474], [7.884, 3.25, 7.16], [7.827, 0.653, 6.456], [4.284, 6.895, 3.908], [6.607, 3.077, 4.481], [10.462, 6.273, 3.055], [3.207, 4.049, 2.631], [9.859, 5.552, 7.643], [10.071, 5.147, 1.012], [1.501, 8.855, 10.381], [1.435, 2.629, 3.987], [3.764, 4.937, 8.32], [7.107, 7.406, 3.667], [5.997, 4.801, 2.967], [0.071, 3.442, 10.921], [8.858, 1.205, 4.009], [8.601, 1.163, 9.307], [2.868, 3.878, 10.535], [10.53, 3.872, 4.664], [5.272, 9.468, 2.211], [4.458, 0.476, 6.177], [4.772, 7.704, 8.003], [0.042, 8.768, 1.516], [4.744, 9.29, 10.274], [1.498, 1.631, 9.269], [0.661, 8.991, 6.9], [7.224, 10.4, 0.041], [7.381, 9.929, 4.626], [7.618, 3.215, 2.33], [1.14, 5.248, 9.174], [10.869, 3.331, 2.362], [3.894, 2.706, 4.795], [10.106, 10.088, 10.39], [0.965, 0.336, 7.101], [5.824, 5.522, 6.374], [3.368, 1.274, 2.712], [1.858, 8.415, 4.399], [5.447, 2.739, 6.895], [9.894, 10.298, 5.368], [5.344, 1.99, 0.577], [9.187, 1.18, 1.131], [6.247, 5.047, 10.974], [6.734, 0.483, 2.427], [8.067, 8.845, 2.12], [2.494, 7.131, 1.846], [2.837, 9.845, 6.959], [8.401, 6.508, 1.862], [5.54, 1.074, 9.41], [0.1, 2.781, 7.327], [2.759, 2.312, 7.104], [6.559, 3.111, 9.72], [5.124, 6.885, 0.906], [8.098, 4.98, 5.419], [1.79, 1.579, 1.029], [3.264, 10.645, 0.945], [9.127, 9.3, 7.639], [4.433, 9.25, 5.361], [6.652, 7.178, 10.036], [3.088, 6.662, 6.261], [8.365, 4.645, 9.882], [3.15, 6.593, 10.199], [9.655, 7.723, 5.534], [7.37, 7.764, 7.173], [10.244, 7.422, 10.259]], "Si": [[2.694, 5.193, 9.543], [10.117, 9.04, 6.367], [4.097, 2.062, 6.249], [10.92, 8.78, 10.845], [2.969, 2.686, 3.463], [1.324, 1.807, 7.672], [8.481, 0.08, 5.118]], "Zr": [[0.891, 7.667, 2.858], [3.171, 8.278, 0.233], [10.181, 5.561, 9.605], [5.394, 10.9, 0.66], [7.136, 1.507, 8.093], [9.75, 3.993, 6.495], [4.348, 5.693, 2.415], [7.843, 6.912, 5.467]]}}, "structure_relaxed_by_dft": {"cubic_cell_side_angstrom": 10.953, "positions_angstrom": {"B": [[2.754, 0.758, 1.536], [10.614, 3.85, 1.166], [0.266, 3.26, 3.674], [9.629, 5.968, 2.005], [1.508, 10.012, 6.99], [6.718, 3.731, 3.243], [7.818, 8.923, 7.693], [7.097, 4.307, 10.169], [3.936, 10.174, 6.199], [5.65, 2.142, 10.227], [6.048, 6.428, 0.016], [7.871, 7.596, 2.5]], "Ge": [[1.596, 2.574, 10.623], [8.733, 0.148, 10.686], [3.401, 7.86, 5.057], [4.41, 6.149, 7.308], [5.833, 8.474, 9.186], [8.131, 1.565, 2.453], [6.617, 3.921, 6.019], [6.756, 9.695, 3.023]], "O": [[6.905, 9.671, 8.427], [7.872, 3.257, 7.149], [7.85, 0.671, 6.442], [4.275, 6.863, 3.94], [6.607, 3.085, 4.462], [10.496, 6.269, 2.997], [3.187, 4.047, 2.621], [9.857, 5.545, 7.626], [10.025, 5.089, 1.003], [1.494, 8.826, 10.319], [1.427, 2.597, 3.962], [3.784, 4.902, 8.342], [7.072, 7.453, 3.616], [5.976, 4.81, 2.943], [0.029, 3.378, 10.873], [8.882, 1.21, 3.989], [8.583, 1.17, 9.281], [2.853, 3.802, 10.531], [10.497, 3.854, 4.631], [5.234, 9.467, 2.248], [4.471, 0.472, 6.225], [4.757, 7.687, 8.064], [0.074, 8.802, 1.518], [4.733, 9.3, 10.27], [1.491, 1.58, 9.232], [0.664, 8.937, 6.907], [7.173, 10.39, 0.02], [7.398, 9.914, 4.633], [7.608, 3.222, 2.304], [1.153, 5.201, 9.17], [10.811, 3.256, 2.339], [3.895, 2.663, 4.768], [10.053, 10.039, 10.342], [0.995, 0.313, 7.044], [5.82, 5.532, 6.378], [3.357, 1.265, 2.672], [1.887, 8.46, 4.433], [5.432, 2.76, 6.875], [9.911, 10.27, 5.347], [5.268, 1.991, 0.558], [9.17, 1.168, 1.117], [6.222, 5.071, 10.918], [6.713, 0.499, 2.442], [8.065, 8.877, 2.086], [2.496, 7.177, 1.879], [2.855, 9.772, 6.948], [8.407, 6.519, 1.852], [5.479, 1.085, 9.351], [0.089, 2.764, 7.307], [2.745, 2.323, 7.079], [6.52, 3.108, 9.692], [5.153, 6.919, 0.929], [8.079, 4.994, 5.385], [1.728, 1.506, 1.013], [3.222, 10.563, 0.955], [9.115, 9.284, 7.613], [4.495, 9.217, 5.386], [6.708, 7.232, 10.056], [3.075, 6.658, 6.299], [8.341, 4.631, 9.842], [3.155, 6.517, 10.264], [9.616, 7.697, 5.501], [7.328, 7.782, 7.141], [10.232, 7.372, 10.297]], "Si": [[2.704, 5.14, 9.562], [10.107, 9.003, 6.345], [4.091, 2.057, 6.241], [10.9, 8.759, 10.823], [2.962, 2.672, 3.443], [1.317, 1.783, 7.635], [8.502, 0.092, 5.108]], "Zr": [[0.892, 7.721, 2.897], [3.155, 8.273, 0.229], [10.166, 5.525, 9.589], [5.364, 10.888, 0.698], [7.107, 1.505, 8.074], [9.733, 3.991, 6.466], [4.319, 5.708, 2.405], [7.779, 6.921, 5.434]]}}, "run_times": ["melt and quench on the learned potential PET-MAD-S 1.6 (with VASP's single points, to correct its pressure), 6 runs (97 to 102 atoms): 7,287 to 10,013 s each on 4 vCPUs (AMD EPYC).", "r²SCAN+rVV10 relaxation in VASP, 6 runs (97 to 102 atoms): 412 to 812 s each on 16 vCPUs (AMD EPYC, Intel Xeon).", "r²SCAN response to a field in VASP, 4 runs (97 to 102 atoms): 900 to 2,830 s each on 16 vCPUs (AMD EPYC, Intel Xeon).", "r²SCAN+rVV10 force constants in VASP, 4 runs (97 to 102 atoms): 979 to 1,333 s each on 16 vCPUs (AMD EPYC, Intel Xeon).", "r²SCAN+rVV10 elastic constants in VASP, 6 runs (97 to 102 atoms): 1,388 to 2,001 s each on 16 vCPUs (AMD EPYC, Intel Xeon).", "HSE06 levels in VASP, 4 runs (97 to 102 atoms): 154 to 244 s each on 16 vCPUs (AMD EPYC, Intel Xeon).", "r²SCAN optical spectrum in VASP, 4 runs (97 to 102 atoms): 602 to 935 s each on 16 vCPUs (AMD EPYC)."]}